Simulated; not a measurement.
{"formula": "ScNbRu2", "space_group": "Pmma", "property": "orbital make-up of the electronic states", "method": {"name": "r²SCAN, with Löwdin's projections of the states", "program": "our DFT code", "known_error": "In our tests on 61 crystals, our DFT code and VASP agreed within 0.05 eV on a centre and 1 point on a share nine times in ten, but another choice of orbitals often changes a share by 10 to 60% of itself, and typically moves a centre by 0.1 eV, or by 0.3 for an early metal's d and 0.7 for a metal's p."}, "notes": ["Our DFT code projects the states on free atoms' orbitals, made orthogonal by Löwdin's method, and our own script averages over energy, so counts and shares are approximate.", "A shell's centre is the mean energy of the middle 80% of its filled states, over all its element's atoms, and its marks are the means around their 10% and 90% points. Its count includes its share of the bonds, so a formally empty shell has one too.", "Energies are from the Fermi level, and states are counted down to −12 eV, or −17 for Sc 3d and Nb 4d. A shell may have gaps between its marks, so its centre is a mean and needn't be a level. Weight in a distant band can pull a mark far out, and the centre too.", "Densities of states are of both spins, and are converged to about 5%, except beside narrow peaks and in dips. Those at the Fermi level are averaged over about 0.1 eV, so beside a steep edge they take in its tail.", "The rest of the states lies in shells that aren't named, such as most elements' outer s, or in no orbital, as between the atoms. Most metals' empty p shells aren't projected on, so their neighbours' counts and shares take in part of that weight.", "The d shell of Sc is wide enough to take in part of the neighbours' states, so its weight in the filled states and at the Fermi level can be too high."], "values": {"filled_shells": {"Sc 3d": {"electrons_per_atom": 1.8, "centre_eV": -2.43, "lower_mark_eV": -4.1, "upper_mark_eV": -0.9}, "Nb 4d": {"electrons_per_atom": 4.0, "centre_eV": -3.39, "lower_mark_eV": -5.0, "upper_mark_eV": -1.2}, "Ru 4d": {"electrons_per_atom": 7.4, "centre_eV": -2.85, "lower_mark_eV": -4.5, "upper_mark_eV": -1.4}}, "states_at_the_fermi_level_per_eV_per_atom": 0.28, "mean_states_per_eV_per_atom_in_ranges_from_the_fermi_level": {"−1.5 to 0 eV": 0.56, "−0.3 to 0 eV": 0.27, "0 to 0.3 eV": 0.31, "0 to 1.5 eV": 1.01}, "shares_at_the_fermi_level_percent": {"Ru 4d": 37, "Nb 4d": 35, "Sc 3d": 12, "the rest": 16}, "states_at_the_fermi_level_per_eV_per_atom_of_its_element": {"Sc 3d": 0.14, "Nb 4d": 0.38, "Ru 4d": 0.2}}, "structure": {"cell": {"a": 4.524, "b": 3.169, "c": 8.964}, "sites": [["Sc", "2e", 0.25, 0, 0.1223], ["Nb", "2e", 0.25, 0, 0.6289], ["Ru", "2f", 0.25, 0.5, 0.3837], ["Ru", "2f", 0.25, 0.5, 0.8631]], "relaxed_in": "r²SCAN", "starting_structure": "a calculated one from the Alexandria database"}, "ground_state": {"method": "r²SCAN", "program": "our DFT code", "energy_above_hull_meV_per_atom": 25, "magnetic_order": "none"}, "notes_on_the_results": {"notes": ["Within 1.5 eV of the Fermi level the density of states, per eV and atom and averaged over about 0.1 eV, is highest (1.47) at +0.85 eV. Within 1.5 eV of the Fermi level it is lowest (0.26) at −0.25 eV.", "The remaining notes are on the crystal's structure and ground state.", "The crystal lies 25 meV per atom above another structure of this formula, one from the Materials Project in space group Fm-3m."]}, "run_times": {"this_property": ["Our DFT code, r²SCAN single point with density of states (8 atoms, 352 k-points, 2,520-point k-mesh for the density of states): 26 s on 16 vCPUs (Intel Xeon)."]}}